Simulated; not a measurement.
{"material": "amorphous Zr₅₉Hf₄₁ oxide", "nominal_atomic_percent": {"Hf": 13.67, "O": 66.67, "Zr": 19.67}, "how_its_cells_were_made": "The learned potential PET-MAD-S 1.6 cooled 6 melts of about 102 atoms (starting temperature 4100 to 4400 K) at 90 to 290 K/ps, with its pressure corrected to DFT's, to 45% of their starting temperature, and then to 300 K in a few ps. VASP, in r²SCAN+rVV10 without spin, then relaxed each glass's atoms and volume at 0 K. Springs kept the hot anions from pairing. So fast a quench leaves more disorder than a real glass has, and the composition may really crystallise or unmix.", "cell": "Number 2 of 6. One cell's values scatter about the glass's.", "atoms_in_the_cell": {"Hf": 14, "O": 68, "Zr": 20}, "structure": {"method": "A learned potential's quench, last relaxed in r²SCAN+rVV10 by our DFT code.", "cubic_cell_side_angstrom": 10.822, "positions_angstrom": {"Hf": [[1.66, 9.4, 5.96], [5.03, 9.99, 10.06], [8.12, 1.32, 10.61], [1.32, 2.43, 6.23], [7.08, 1.13, 7.42], [1.23, 2.0, 10.16], [9.55, 3.06, 2.4], [6.34, 9.74, 5.1], [9.45, 8.07, 4.62], [3.65, 3.75, 10.28], [0.8, 5.48, 4.79], [10.46, 0.06, 7.99], [4.73, 1.42, 1.49], [3.4, 5.89, 2.05]], "O": [[4.32, 5.61, 0.22], [9.81, 4.78, 1.04], [1.82, 0.38, 6.97], [1.47, 6.97, 9.2], [9.1, 1.37, 6.95], [9.06, 7.61, 8.99], [4.13, 10.29, 1.04], [9.93, 7.44, 0.64], [10.44, 3.67, 6.33], [0.57, 7.75, 5.52], [2.06, 3.87, 4.91], [6.41, 6.32, 8.51], [9.93, 2.38, 10.23], [0.19, 4.08, 3.34], [9.13, 10.49, 0.71], [8.15, 4.6, 3.0], [7.93, 4.2, 7.23], [0.7, 0.03, 9.94], [7.0, 1.04, 5.32], [5.35, 3.09, 0.39], [0.66, 1.55, 4.62], [0.57, 9.01, 8.09], [4.56, 5.94, 6.24], [2.18, 9.39, 4.01], [6.65, 8.75, 9.6], [8.74, 10.56, 9.07], [7.67, 2.36, 8.98], [9.13, 8.12, 6.64], [1.34, 9.22, 0.96], [7.87, 2.62, 1.3], [3.33, 1.17, 3.15], [7.3, 7.83, 0.97], [1.59, 4.07, 10.37], [6.59, 7.77, 5.97], [6.54, 4.74, 5.26], [7.03, 9.96, 7.05], [4.12, 8.08, 9.94], [4.19, 4.76, 8.54], [5.5, 2.67, 3.04], [1.58, 6.38, 1.16], [3.11, 1.86, 0.32], [10.4, 6.72, 3.25], [7.11, 5.44, 0.56], [3.41, 7.93, 2.07], [2.9, 2.42, 8.75], [10.49, 10.25, 5.96], [3.35, 2.11, 5.88], [2.24, 6.37, 3.74], [5.3, 5.62, 2.82], [0.69, 1.9, 1.54], [0.41, 2.06, 8.17], [9.55, 0.99, 2.82], [5.58, 2.53, 6.93], [3.01, 3.91, 2.01], [9.72, 5.99, 5.62], [7.81, 7.07, 3.74], [10.53, 9.28, 3.11], [5.51, 0.52, 8.63], [2.95, 8.3, 7.03], [4.64, 10.72, 5.89], [3.24, 10.36, 9.12], [5.56, 0.03, 3.39], [10.21, 5.21, 8.75], [1.48, 5.76, 6.82], [8.26, 9.74, 4.45], [5.08, 8.41, 4.09], [8.85, 2.68, 4.35], [6.3, 0.51, 0.32]], "Zr": [[1.21, 7.88, 2.58], [9.29, 0.71, 4.82], [1.89, 2.72, 3.17], [10.81, 10.71, 1.68], [1.95, 8.97, 9.79], [6.43, 4.05, 1.87], [3.9, 9.64, 2.98], [8.57, 4.38, 5.28], [0.29, 5.64, 10.64], [5.01, 1.65, 4.76], [3.77, 0.98, 7.61], [3.12, 6.43, 7.65], [7.44, 8.1, 7.73], [10.62, 7.01, 7.57], [8.62, 6.37, 1.9], [5.84, 4.58, 7.24], [5.88, 6.81, 10.41], [8.61, 8.77, 10.57], [5.81, 6.55, 4.56], [9.52, 3.33, 8.27]]}}, "density": {"method": "The volume that VASP's r²SCAN+rVV10 gave after the learned potential's quench.", "known_error": "It was 4% from the measured density (root mean square) in 45 oxide glasses and dense films.", "g_per_cm3": 7.09}, "thermal_conductivity": {"method": "Calculated by the harmonic theory of Allen and Feldman, in r²SCAN+rVV10 without spin, by our plane-wave PAW DFT code. That relaxed the cell's atoms again at its volume, to 0.003 eV/Å, and found its force constants by perturbation theory, at 500 eV and Γ. They were interpolated to 4×4×4 wavevectors, with the long-ranged forces of the Born charges. A mode's diffusivity sums its couplings to the others by the heat flux, and we gave that sum's delta function a Gaussian's standard deviation of 1.1 meV, which is four spacings of the lower half of the modes. The modes have Bose–Einstein statistics, and the structure is frozen at every temperature. Anharmonicity, the long free paths of sound waves, any electrons' heat and a film's interfaces are left out.", "known_error": "It usually reads low, and it failed its check on films. For about 55 bulk oxide glasses at room temperature, it gave a median 0.8 of the measured value, and 0.65 to 1.1 for eight in ten. About a quarter of those were measured as diffusivities, which we multiplied by our own heat capacities. For 19 oxide and nitride films the median was 0.8 too, but that range was 0.5 to 1.6, and it predicted the changes between one laboratory's films no better than assuming none. In–Zn and In–Ga–Zn oxides read 0.45 to 0.75, and no oxide of Hf or Zr could be checked. Other temperatures are nearly unchecked, and the cold values can be much lower still, as Si₃N₄'s was at 100 K.", "at_300_k_w_per_m_k": 0.941, "along_x_y_and_z_at_300_k_w_per_m_k": [0.913, 0.973, 0.937], "by_temperature_w_per_m_k": {"100 K": 0.442, "150 K": 0.634, "200 K": 0.774, "250 K": 0.872, "300 K": 0.941, "400 K": 1.03, "500 K": 1.07, "600 K": 1.1}}, "dielectric_response": {"method": "Perturbation theory in r²SCAN+rVV10 by our DFT code, on a shifted 2×2×2 mesh, with the ions' part from the harmonic modes at Γ. One soft mode can dominate that part in a cell.", "known_error": "These weren't themselves checked against measurements. In 356 oxide cells both constants were a median 2% above those of a method in VASP, whose static constant erred by about 25% against measured oxides. That one was 1.6 to 1.8 times too high for five of nine films with much La or Zr, and only 0.4 to 0.6 of the four highest measured constants, those of Nb₂O₅, SrTa₂O₆, LaLuO₃ and a bismuth borate.", "electronic_dielectric_constant": 4.61, "static_dielectric_constant": 23.7, "mean_born_charges_e": {"Hf": 5.07, "O": -2.57, "Zr": 5.2}}, "notes_on_the_results": {"remarks": ["1 of the 6 melts showed Bragg peaks at first, and ended amorphous only when cooled again, faster."]}, "run_times": ["r²SCAN+rVV10 relaxation, perturbation theory with a field and Allen–Feldman sums in our DFT code (102 atoms): 740 s on 16 vCPUs (AMD EPYC)."]}